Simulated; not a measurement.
{"formula": "Au4ICl3", "space_group": "Cmm2", "property": "Bader charges", "method": {"name": "r²SCAN+rVV10, with Bader's analysis of the density", "program": "our DFT code", "known_error": "In our tests on over 100 crystals, our DFT code's and VASP's mean charges of an element differed by 0.01 e in the median, and by about 0.3 e at most, in perchlorates, where our DFT code's match a calculation with all the electrons."}, "notes": ["Sites are numbered by element in the order of the structure's list, and are given only where an element's atoms differ by 0.05 e or more.", "A Bader charge is not an oxidation state: in a salt it's usually smaller, and in an alloy it also counts how the atoms share the space.", "Our own script averages the atoms' charges, and gives any maximum of the density on a bond between two like atoms of a non-metal or metalloid to those atoms.", "The values leave out spin–orbit coupling.", "The remaining notes are on the crystal's structure and ground state.", "In our tests on compounds of Rh, Ir, Pd, Pt or Au with oxygen or a halogen, the gap in r²SCAN+rVV10 was typically 30 to 50% narrower than HSE06's, which may itself be too wide."], "structure": {"cell": {"a": 5.943, "b": 6.04, "c": 11.675}, "sites": [["Au", "4d", 0.2513, 0, 0], ["Au", "4e", 0, 0.2511, 0.4663], ["I", "2a", 0, 0, 0.8182], ["Cl", "2a", 0, 0, 0.315], ["Cl", "2b", 0, 0.5, 0.159], ["Cl", "2b", 0, 0.5, 0.6196]], "relaxed_in": "r²SCAN+rVV10", "starting_structure": "a calculated one from the Open Quantum Materials Database"}, "values": {"mean_charges_e": {"Au": 0.25, "I": 0.03, "Cl": -0.35}, "charges_of_unlike_sites_e": {"Au1": 0.18, "Au2": 0.33}, "mean_basin_volumes_Å3": {"Au": 23.5, "I": 38.1, "Cl": 25.8}}, "ground_state": {"method": "r²SCAN+rVV10", "program": "our DFT code", "energy_above_hull_meV_per_atom": 28, "magnetic_order": "none"}, "run_times": {"this_property": ["Our DFT code, r²SCAN+rVV10 single point with Bader charges (8 atoms, 216 k-points): 16 s on 4 vCPUs (AMD EPYC)."]}}